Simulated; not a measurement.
{"formula": "BiTeI", "space_group": "P3m1", "property": "the optical frequencies, with the atoms that move in each", "method": {"name": "lattice dynamics at Γ, starting from the crystal as relaxed in SCAN", "program": "VASP 6.6.1", "run_in": "SCAN", "as_run": ["VASP calculated the vibrations at Γ from displacements in SCAN, for the relaxed crystal."], "in_general": "The harmonic frequencies at the zone centre of the primitive cell are calculated in the ground state's own method and magnetic order, for a metal or an insulator. They leave out the longitudinal shift, anharmonicity and the rest of the zone, so they can't show that a crystal is stable. Against 15 or more crystals' measurements, r²SCAN's and HSE06's highest frequency was typically 2 or 3% off, more if soft. Our DFT code gives the force constants, or VASP the forces on displaced atoms, from which our own scripts take them. The scripts impose the crystal's symmetry and the acoustic sum rule, and find the modes.", "caveats": ["It is sometimes given in P3, a subgroup of this structure's P3m1."]}, "notes": ["VASP calculated the vibrations at Γ from displacements in SCAN, for the relaxed crystal."], "values": {"lowest_optical_vibration_at_Γ_in_cm⁻¹": 56, "highest_vibration_at_Γ_without_the_longitudinal_shift_in_cm⁻¹": 149}, "structure": {"cell": {"a": 4.377, "c": 7.149}, "sites": [["Bi", "1a", 0, 0, 0], ["Te", "1b", "1/3", "2/3", 0.2367], ["I", "1c", "2/3", "1/3", 0.7053]], "relaxed_in": "SCAN", "starting_structure": "a calculated one from the Materials Project"}, "notes_on_the_results": {"notes": ["Optical vibrations at Γ in cm⁻¹, each with the element that has the largest share of its kinetic energy: 56 (×2, 66% I), 96 (70% I), 107 (×2, 72% Te), 149 (51% Te). In a polar crystal these are the transverse frequencies.", "Each element's frequency in cm⁻¹, if one of its atoms moved in every primitive cell, all in step, with the other atoms held, as a root mean square over sites and directions: Bi 78, Te 100 and I 65. The root mean square of all the frequencies at Γ, with the three acoustic ones as zero, is 82 cm⁻¹."]}, "run_times": {"this_calculation": ["VASP, SCAN forces in one displaced cell for Γ phonons, 12 runs (3 atoms): from 40 s (240 k-points) to 2.5 min (847 k-points) on 16 vCPUs, summing to 16 min."]}}